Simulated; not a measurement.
{"material": "amorphous TiO₂ on SiGe₃", "family": "amorphous insulators on silicon, germanium and other cubic channels", "design": {"channel": "SiGe3", "host": "Ti", "guest": null, "share": 0.3, "nitrogen": 0}, "what": "one periodic stack of amorphous TiO₂ and SiGe₃(001), with two interfaces", "formula": "Ti41Ge64O98Si24", "method": "A stack is periodic, with two abrupt interfaces on SiGe₃(001), and has no native oxide, interlayer, hydrogen or fixed charge. The insulator has just enough extra anions to take the electrons of the faces' cut bonds. The channel is an unstrained, ordered cell of eight atoms, and not a random alloy. The insulator was melted and quenched between the faces by the learned potential PET-MAD, with every mass set to 25 u, under restraints that keep the channel whole, its back bonds free of anions, the anions apart and the film unpolarised. Then r²SCAN relaxed it for up to about eight steps at one k-point, with the channel's inner planes held, and lined up the two sides by the potentials at their atoms. The insulator's edges are medians over 6 cells of the glass alone, which PET-MAD quenched and r²SCAN relaxed. They are from PBE0 with 1/ε∞ of exact exchange, in one snapshot of PET-MAD's zero-point and 300 K vibrations. The channel's edges are HSE06's at r²SCAN's lattice, with the valence edge raised as spin–orbit coupling raises r²SCAN's. The code is our DFT code, but for the channel's lattice and spin–orbit shift and the glass's ε∞, which are VASP's.", "check_against_measurements": {"summary": "This method failed its check, against internal photoemission from one group on 12 channels and photoemission from seven groups on silicon. Between channels, a change in the insulator's conduction edge over the channel's valence edge was 0.68 eV off (root mean square), where 0.5 was allowed and predicting no change gives 0.70. A change of insulator was 0.69 eV off for electrons, against 0.64, and 0.87 for holes, against 0.92. Without silica, both were about twice as far off as predicting no change. Against internal photoemission, the conduction edges of insulators other than silica lay 0.5 eV too low on silicon, on average, and 0.5 eV too high on germanium. Barriers for holes were 0.7 eV too high on average, and Al₂O₃'s and HfO₂'s on silicon 0.9 to 2.3 eV too high. Nine of the alloy channels weren't compared, SiGe among them. The channel's gap, which the barrier for electrons subtracts, is unchecked, as are the density, the permittivity and the bonds.", "properties": {}}, "caveats": ["The potential feels no long-range field, and it sets where the ions near the interface end up, and so the interface's dipole. Melting eight pairs again in r²SCAN moved their mean barriers by up to 0.7 eV, and the standard errors leave that out.", "A stack has a gap if r²SCAN gives it over 0.3 eV at its one k-point. The others are averaged in, and the mean is unsound if they are the majority.", "By our own rule, a cell is partly crystallised if its cations' strongest Bragg peak is over half a perfect crystal's. Glassy ones have 0.15 to 0.4 of it, and some lie between.", "The hybrid's gaps of these glasses can miss those of real films by about 2 eV either way. Silica's is 9.9 eV against a measured 8.9 (Afanas'ev and Stesmans, 2000)."], "this_stack": {"electron_barrier_ev": 0.809, "hole_barrier_ev": 3.034, "r2scan_gap_at_one_k_point_ev": 1.134}, "mean_of_all_stacks": {"electron_barrier_ev": 0.695, "hole_barrier_ev": 3.148, "percent_with_a_gap": 100.0}, "partly_crystallised": false, "strongest_bragg_peak_of_the_cations": 0.212, "mean_atom_of_the_channel_faces": {"bonds_to_insulator_anions": 2.0, "bonds_to_insulator_cations": 0.0, "bonds_along_the_face": 0.0, "share_with_under_four_bonds": 0.0}, "largest_force_left_ev_angstrom": 0.067, "quench_ps": 14.7, "structure_from_learned_potential": {"lattice_angstrom": [[11.229, 0.0, 0.0], [0.0, 11.229, 0.0], [0.0, 0.0, 30.573]], "sites_fractional": [["Ge", 0.0132, 0.0066, 0.4554], ["Ge", 0.2202, 0.2178, 0.4598], ["Ge", 0.015, 0.5137, 0.4587], ["Ge", 0.223, 0.7266, 0.4594], ["Ge", 0.5152, 0.0168, 0.4624], ["Ge", 0.7248, 0.2281, 0.4553], ["Ge", 0.5079, 0.5202, 0.4579], ["Ge", 0.7278, 0.7214, 0.4548], ["Ge", 0.3687, 0.1158, 0.4144], ["Ge", 0.3646, 0.6204, 0.412], ["Ge", 0.8685, 0.1176, 0.4117], ["Ge", 0.868, 0.6104, 0.4107], ["Si", 0.1277, 0.3731, 0.4145], ["Si", 0.1296, 0.8739, 0.4115], ["Si", 0.6176, 0.3749, 0.4132], ["Si", 0.6237, 0.8764, 0.4149], ["Si", 0.2495, 0.9959, 0.3671], ["Si", 0.2461, 0.4938, 0.3674], ["Si", 0.7454, 0.994, 0.3676], ["Si", 0.7427, 0.4908, 0.3668], ["Ge", 0.9982, 0.2511, 0.3691], ["Ge", 0.9977, 0.7478, 0.3687], ["Ge", 0.4939, 0.248, 0.369], ["Ge", 0.4966, 0.7519, 0.3693], ["Ge", 0.1264, 0.1236, 0.3214], ["Ge", 0.3736, 0.3764, 0.3214], ["Ge", 0.1264, 0.6236, 0.3214], ["Ge", 0.3736, 0.8764, 0.3214], ["Ge", 0.6264, 0.1236, 0.3214], ["Ge", 0.8736, 0.3764, 0.3214], ["Ge", 0.6264, 0.6236, 0.3214], ["Ge", 0.8736, 0.8764, 0.3214], ["Ge", 0.0014, 0.9986, 0.2744], ["Ge", 0.2486, 0.2514, 0.2744], ["Ge", 0.0014, 0.4986, 0.2744], ["Ge", 0.2486, 0.7514, 0.2744], ["Ge", 0.5014, 0.9986, 0.2744], ["Ge", 0.7486, 0.2514, 0.2744], ["Ge", 0.5014, 0.4986, 0.2744], ["Ge", 0.7486, 0.7514, 0.2744], ["Ge", 0.3736, 0.1236, 0.2285], ["Ge", 0.3736, 0.6236, 0.2285], ["Ge", 0.8736, 0.1236, 0.2285], ["Ge", 0.8736, 0.6236, 0.2285], ["Si", 0.1264, 0.3764, 0.2285], ["Si", 0.1264, 0.8764, 0.2285], ["Si", 0.6264, 0.3764, 0.2285], ["Si", 0.6264, 0.8764, 0.2285], ["Si", 0.2486, 0.9986, 0.1836], ["Si", 0.2486, 0.4986, 0.1836], ["Si", 0.7486, 0.9986, 0.1836], ["Si", 0.7486, 0.4986, 0.1836], ["Ge", 0.0014, 0.2514, 0.1836], ["Ge", 0.0014, 0.7514, 0.1836], ["Ge", 0.5014, 0.2514, 0.1836], ["Ge", 0.5014, 0.7514, 0.1836], ["Ge", 0.1264, 0.1236, 0.1377], ["Ge", 0.3736, 0.3764, 0.1377], ["Ge", 0.1264, 0.6236, 0.1377], ["Ge", 0.3736, 0.8764, 0.1377], ["Ge", 0.6264, 0.1236, 0.1377], ["Ge", 0.8736, 0.3764, 0.1377], ["Ge", 0.6264, 0.6236, 0.1377], ["Ge", 0.8736, 0.8764, 0.1377], ["Ge", 0.0003, 0.0034, 0.0904], ["Ge", 0.2421, 0.2561, 0.0887], ["Ge", 0.995, 0.505, 0.0875], ["Ge", 0.2454, 0.7527, 0.093], ["Ge", 0.4994, 0.0083, 0.0892], ["Ge", 0.7444, 0.2552, 0.0896], ["Ge", 0.5045, 0.5015, 0.0903], ["Ge", 0.7454, 0.7513, 0.0886], ["Ge", 0.3655, 0.1291, 0.042], ["Ge", 0.3722, 0.6298, 0.0494], ["Ge", 0.8723, 0.1307, 0.0453], ["Ge", 0.8551, 0.6164, 0.0378], ["Si", 0.1267, 0.3898, 0.041], ["Si", 0.128, 0.877, 0.0474], ["Si", 0.6297, 0.3854, 0.0416], ["Si", 0.633, 0.8919, 0.0444], ["Si", 0.2642, 0.975, 0.0006], ["Si", 0.2716, 0.5046, 0.9995], ["Si", 0.7821, 0.988, 0.9984], ["Si", 0.7585, 0.4676, 0.9842], ["Ge", 0.9798, 0.2732, 0.999], ["Ge", 0.9826, 0.7681, 0.0039], ["Ge", 0.4727, 0.2888, 0.0013], ["Ge", 0.478, 0.7816, 0.0083], ["O", 0.3661, 0.8798, 0.9863], ["O", 0.0839, 0.8058, 0.5633], ["Ti", 0.1231, 0.8928, 0.8339], ["Ti", 0.1767, 0.6693, 0.9095], ["O", 0.7445, 0.8598, 0.6895], ["Ti", 0.1417, 0.2072, 0.6818], ["Ti", 0.8689, 0.9786, 0.6899], ["O", 0.6518, 0.0653, 0.8576], ["O", 0.7881, 0.7357, 0.9375], ["Ti", 0.4758, 0.4904, 0.5661], ["Ti", 0.2715, 0.2624, 0.5694], ["Ti", 0.7197, 0.2211, 0.7338], ["O", 0.6906, 0.2214, 0.7937], ["Ti", 0.6461, 0.1482, 0.6417], ["O", 0.1859, 0.0535, 0.869], ["Ti", 0.1216, 0.5953, 0.6475], ["Ti", 0.0234, 0.8338, 0.6204], ["O", 0.1427, 0.5848, 0.5885], ["O", 0.6526, 0.3882, 0.7316], ["O", 0.3434, 0.8695, 0.5864], ["O", 0.0934, 0.8084, 0.8846], ["O", 0.1828, 0.768, 0.636], ["O", 0.6201, 0.847, 0.884], ["O", 0.8317, 0.4239, 0.8651], ["O", 0.2707, 0.9163, 0.812], ["O", 0.4591, 0.9725, 0.5132], ["Ti", 0.4087, 0.2911, 0.9031], ["O", 0.523, 0.2723, 0.6526], ["O", 0.9973, 0.4872, 0.64], ["O", 0.8754, 0.9274, 0.8876], ["Ti", 0.6392, 0.7166, 0.9169], ["Ti", 0.4421, 0.6545, 0.8415], ["O", 0.1537, 0.3374, 0.7187], ["O", 0.0996, 0.09, 0.7211], ["O", 0.1086, 0.1163, 0.4781], ["O", 0.4494, 0.2807, 0.785], ["O", 0.8926, 0.8972, 0.9897], ["Ti", 0.9381, 0.3011, 0.8469], ["Ti", 0.0542, 0.4428, 0.7494], ["O", 0.2118, 0.4161, 0.7899], ["O", 0.3325, 0.214, 0.7056], ["O", 0.9266, 0.8656, 0.7334], ["O", 0.2839, 0.2544, 0.5098], ["O", 0.8738, 0.6648, 0.7666], ["O", 0.8681, 0.181, 0.8758], ["O", 0.3282, 0.4165, 0.8738], ["Ti", 0.918, 0.777, 0.9036], ["O", 0.9049, 0.6172, 0.5715], ["O", 0.6217, 0.1251, 0.7114], ["O", 0.6987, 0.5193, 0.811], ["O", 0.3112, 0.0031, 0.6705], ["O", 0.6288, 0.4322, 0.5547], ["Ti", 0.6725, 0.457, 0.8735], ["O", 0.0252, 0.7202, 0.9504], ["O", 0.8773, 0.3674, 0.5884], ["O", 0.3775, 0.3744, 0.5825], ["O", 0.3138, 0.6856, 0.8776], ["Ti", 0.1536, 0.1437, 0.9205], ["Ti", 0.0442, 0.7453, 0.745], ["O", 0.1139, 0.5551, 0.8777], ["O", 0.4815, 0.0382, 0.8068], ["O", 0.485, 0.792, 0.8186], ["O", 0.5729, 0.6017, 0.8763], ["O", 0.8568, 0.1026, 0.7315], ["O", 0.9209, 0.3937, 0.7196], ["O", 0.0911, 0.3014, 0.8696], ["Ti", 0.3843, 0.1442, 0.6515], ["O", 0.6081, 0.9006, 0.5812], ["O", 0.9992, 0.2377, 0.6574], ["O", 0.4921, 0.5102, 0.7038], ["O", 0.2255, 0.5878, 0.9604], ["O", 0.0878, 0.6507, 0.4734], ["Ti", 0.4554, 0.9788, 0.5733], ["Ti", 0.719, 0.87, 0.6191], ["O", 0.0143, 0.992, 0.8083], ["O", 0.8712, 0.8603, 0.5875], ["O", 0.3757, 0.1241, 0.5825], ["Ti", 0.893, 0.3606, 0.6613], ["O", 0.576, 0.3333, 0.8658], ["O", 0.5189, 0.0449, 0.6346], ["O", 0.5169, 0.2588, 0.9472], ["O", 0.0014, 0.9618, 0.6537], ["O", 0.4557, 0.554, 0.7951], ["O", 0.0249, 0.2004, 0.9509], ["Ti", 0.7442, 0.3218, 0.5571], ["O", 0.8742, 0.6768, 0.8592], ["O", 0.9894, 0.468, 0.8071], ["O", 0.7929, 0.2859, 0.5019], ["O", 0.2801, 0.7422, 0.5128], ["O", 0.5349, 0.7171, 0.9606], ["O", 0.4353, 0.4957, 0.5076], ["O", 0.0864, 0.7581, 0.7996], ["Ti", 0.4161, 0.5974, 0.6569], ["O", 0.3824, 0.6292, 0.5903], ["O", 0.8019, 0.7472, 0.5042], ["Ti", 0.8422, 0.6109, 0.625], ["O", 0.9898, 0.4578, 0.5109], ["O", 0.6801, 0.1965, 0.5861], ["Ti", 0.8592, 0.5695, 0.8159], ["O", 0.4098, 0.1685, 0.8655], ["Ti", 0.5532, 0.1958, 0.8215], ["O", 0.7499, 0.2711, 0.67], ["O", 0.6488, 0.6658, 0.7404], ["Ti", 0.9994, 0.1011, 0.7665], ["O", 0.613, 0.6287, 0.4744], ["Ti", 0.0177, 0.4577, 0.5697], ["Ti", 0.9282, 0.7973, 0.535], ["O", 0.703, 0.8769, 0.7881], ["Ti", 0.5894, 0.9167, 0.8282], ["O", 0.8674, 0.3742, 0.9782], ["Ti", 0.3129, 0.0662, 0.8271], ["O", 0.1768, 0.8159, 0.7204], ["O", 0.9591, 0.9236, 0.4998], ["O", 0.0787, 0.5869, 0.7231], ["O", 0.9719, 0.244, 0.7917], ["O", 0.7161, 0.709, 0.624], ["Ti", 0.7787, 0.0543, 0.8941], ["O", 0.266, 0.5426, 0.6651], ["O", 0.2734, 0.2398, 0.9318], ["O", 0.5387, 0.5114, 0.6272], ["O", 0.1925, 0.0224, 0.9589], ["O", 0.2334, 0.2067, 0.6311], ["O", 0.6966, 0.4981, 0.9374], ["Ti", 0.1837, 0.4274, 0.8495], ["Ti", 0.5837, 0.5286, 0.7585], ["Ti", 0.2589, 0.7334, 0.5709], ["O", 0.2367, 0.1645, 0.7895], ["O", 0.6193, 0.1278, 0.4781], ["O", 0.7375, 0.0485, 0.9532], ["Ti", 0.6079, 0.4104, 0.67], ["O", 0.4126, 0.7507, 0.6766], ["O", 0.7718, 0.0287, 0.6423], ["O", 0.7618, 0.4852, 0.6536], ["O", 0.1257, 0.3416, 0.5717], ["Ti", 0.3031, 0.2858, 0.7589], ["Ti", 0.2822, 0.848, 0.6775], ["O", 0.3744, 0.4109, 0.9847], ["O", 0.966, 0.7083, 0.6533], ["Ti", 0.7617, 0.7837, 0.7447]]}, "structure_after_r2scan": {"lattice_angstrom": [[11.229, 0.0, 0.0], [0.0, 11.229, 0.0], [0.0, 0.0, 30.573]], "sites_fractional": [["Ge", 0.0172, 0.0116, 0.4549], ["Ge", 0.2226, 0.2228, 0.4597], ["Ge", 0.0169, 0.5196, 0.4586], ["Ge", 0.22, 0.7286, 0.4595], ["Ge", 0.518, 0.0209, 0.4612], ["Ge", 0.726, 0.2314, 0.4541], ["Ge", 0.5111, 0.5238, 0.4576], ["Ge", 0.7288, 0.7247, 0.4544], ["Ge", 0.369, 0.1188, 0.4144], ["Ge", 0.3633, 0.6211, 0.4127], ["Ge", 0.8697, 0.1195, 0.412], ["Ge", 0.868, 0.613, 0.4109], ["Si", 0.1303, 0.3786, 0.415], ["Si", 0.1312, 0.8777, 0.4118], ["Si", 0.6199, 0.3785, 0.4132], ["Si", 0.6259, 0.8796, 0.4151], ["Si", 0.2513, 0.9975, 0.3665], ["Si", 0.2479, 0.4952, 0.3666], ["Si", 0.7472, 0.9958, 0.3671], ["Si", 0.7444, 0.4927, 0.3661], ["Ge", 0.0005, 0.2534, 0.3692], ["Ge", 0.9999, 0.7493, 0.3686], ["Ge", 0.4961, 0.2501, 0.3686], ["Ge", 0.4975, 0.7534, 0.3694], ["Ge", 0.1264, 0.1236, 0.3214], ["Ge", 0.3736, 0.3764, 0.3214], ["Ge", 0.1264, 0.6236, 0.3214], ["Ge", 0.3736, 0.8764, 0.3214], ["Ge", 0.6264, 0.1236, 0.3214], ["Ge", 0.8736, 0.3764, 0.3214], ["Ge", 0.6264, 0.6236, 0.3214], ["Ge", 0.8736, 0.8764, 0.3214], ["Ge", 0.0014, 0.9986, 0.2744], ["Ge", 0.2486, 0.2514, 0.2744], ["Ge", 0.0014, 0.4986, 0.2744], ["Ge", 0.2486, 0.7514, 0.2744], ["Ge", 0.5014, 0.9986, 0.2744], ["Ge", 0.7486, 0.2514, 0.2744], ["Ge", 0.5014, 0.4986, 0.2744], ["Ge", 0.7486, 0.7514, 0.2744], ["Ge", 0.3736, 0.1236, 0.2285], ["Ge", 0.3736, 0.6236, 0.2285], ["Ge", 0.8736, 0.1236, 0.2285], ["Ge", 0.8736, 0.6236, 0.2285], ["Si", 0.1264, 0.3764, 0.2285], ["Si", 0.1264, 0.8764, 0.2285], ["Si", 0.6264, 0.3764, 0.2285], ["Si", 0.6264, 0.8764, 0.2285], ["Si", 0.2486, 0.9986, 0.1836], ["Si", 0.2486, 0.4986, 0.1836], ["Si", 0.7486, 0.9986, 0.1836], ["Si", 0.7486, 0.4986, 0.1836], ["Ge", 0.0014, 0.2514, 0.1836], ["Ge", 0.0014, 0.7514, 0.1836], ["Ge", 0.5014, 0.2514, 0.1836], ["Ge", 0.5014, 0.7514, 0.1836], ["Ge", 0.1264, 0.1236, 0.1377], ["Ge", 0.3736, 0.3764, 0.1377], ["Ge", 0.1264, 0.6236, 0.1377], ["Ge", 0.3736, 0.8764, 0.1377], ["Ge", 0.6264, 0.1236, 0.1377], ["Ge", 0.8736, 0.3764, 0.1377], ["Ge", 0.6264, 0.6236, 0.1377], ["Ge", 0.8736, 0.8764, 0.1377], ["Ge", 0.0023, 0.0011, 0.0911], ["Ge", 0.2443, 0.2532, 0.0892], ["Ge", 0.9965, 0.5025, 0.0882], ["Ge", 0.2492, 0.7494, 0.0936], ["Ge", 0.5013, 0.0055, 0.0896], ["Ge", 0.747, 0.2532, 0.0902], ["Ge", 0.5064, 0.4999, 0.0909], ["Ge", 0.747, 0.7488, 0.0889], ["Ge", 0.3667, 0.124, 0.0422], ["Ge", 0.3756, 0.6269, 0.0487], ["Ge", 0.875, 0.1279, 0.0455], ["Ge", 0.8591, 0.6146, 0.0382], ["Si", 0.1287, 0.3865, 0.0418], ["Si", 0.1312, 0.8735, 0.0485], ["Si", 0.6325, 0.3832, 0.0422], ["Si", 0.635, 0.8882, 0.0442], ["Si", 0.2667, 0.9684, 0.0015], ["Si", 0.276, 0.496, 0.0007], ["Si", 0.7874, 0.9819, 0.9996], ["Si", 0.7645, 0.4661, 0.9863], ["Ge", 0.9837, 0.2706, 0.0], ["Ge", 0.9884, 0.764, 0.0058], ["Ge", 0.4779, 0.2818, 0.0038], ["Ge", 0.4825, 0.7779, 0.0078], ["O", 0.3692, 0.8753, 0.9859], ["O", 0.0971, 0.8013, 0.5628], ["Ti", 0.1312, 0.888, 0.8367], ["Ti", 0.1863, 0.6577, 0.9097], ["O", 0.7576, 0.8451, 0.6885], ["Ti", 0.1495, 0.2012, 0.6832], ["Ti", 0.877, 0.9662, 0.6894], ["O", 0.6632, 0.0507, 0.859], ["O", 0.7976, 0.73, 0.9413], ["Ti", 0.4842, 0.4889, 0.566], ["Ti", 0.281, 0.2588, 0.5693], ["Ti", 0.724, 0.2097, 0.7334], ["O", 0.6989, 0.2052, 0.7937], ["Ti", 0.6556, 0.1418, 0.6404], ["O", 0.1932, 0.0417, 0.8704], ["Ti", 0.1308, 0.5891, 0.6457], ["Ti", 0.0316, 0.8278, 0.6188], ["O", 0.152, 0.5786, 0.5875], ["O", 0.6593, 0.378, 0.732], ["O", 0.3524, 0.8649, 0.5856], ["O", 0.1016, 0.7945, 0.8854], ["O", 0.1911, 0.7619, 0.6359], ["O", 0.6398, 0.8267, 0.8828], ["O", 0.8397, 0.4089, 0.8664], ["O", 0.2788, 0.9057, 0.8138], ["O", 0.4651, 0.9747, 0.5127], ["Ti", 0.4168, 0.2765, 0.9058], ["O", 0.5318, 0.2679, 0.6529], ["O", 0.006, 0.4804, 0.6395], ["O", 0.8875, 0.9155, 0.889], ["Ti", 0.6518, 0.6988, 0.919], ["Ti", 0.4523, 0.6435, 0.842], ["O", 0.1661, 0.3295, 0.7199], ["O", 0.1061, 0.0853, 0.7239], ["O", 0.1083, 0.1242, 0.478], ["O", 0.4606, 0.2708, 0.7878], ["O", 0.8997, 0.8937, 0.9914], ["Ti", 0.9477, 0.2884, 0.8478], ["Ti", 0.0671, 0.4374, 0.7505], ["O", 0.2202, 0.4067, 0.7915], ["O", 0.3464, 0.2017, 0.7087], ["O", 0.937, 0.8598, 0.734], ["O", 0.2911, 0.2535, 0.5098], ["O", 0.8838, 0.6591, 0.7685], ["O", 0.8813, 0.1668, 0.8768], ["O", 0.3391, 0.4025, 0.8759], ["Ti", 0.9259, 0.7642, 0.906], ["O", 0.9157, 0.6082, 0.57], ["O", 0.6244, 0.1168, 0.7105], ["O", 0.7087, 0.5077, 0.8117], ["O", 0.3132, 0.998, 0.6688], ["O", 0.6401, 0.4332, 0.5556], ["Ti", 0.6816, 0.4458, 0.8737], ["O", 0.0326, 0.7133, 0.9523], ["O", 0.886, 0.3616, 0.5875], ["O", 0.3889, 0.3702, 0.5819], ["O", 0.323, 0.6724, 0.8779], ["Ti", 0.1572, 0.1348, 0.9217], ["Ti", 0.0553, 0.7398, 0.7468], ["O", 0.1215, 0.5425, 0.8781], ["O", 0.4919, 0.026, 0.8086], ["O", 0.4936, 0.7813, 0.8189], ["O", 0.5808, 0.5883, 0.8765], ["O", 0.8597, 0.091, 0.7302], ["O", 0.9334, 0.3893, 0.7194], ["O", 0.1012, 0.2897, 0.8699], ["Ti", 0.3921, 0.1399, 0.6527], ["O", 0.617, 0.8972, 0.5797], ["O", 0.0083, 0.2302, 0.658], ["O", 0.5013, 0.505, 0.7043], ["O", 0.2319, 0.5762, 0.9603], ["O", 0.0793, 0.662, 0.4762], ["Ti", 0.4623, 0.9765, 0.5723], ["Ti", 0.7299, 0.8627, 0.6158], ["O", 0.02, 0.9816, 0.8099], ["O", 0.883, 0.8526, 0.5852], ["O", 0.377, 0.1181, 0.583], ["Ti", 0.9027, 0.3548, 0.6623], ["O", 0.5884, 0.3193, 0.8674], ["O", 0.5249, 0.0425, 0.6331], ["O", 0.5242, 0.2498, 0.9498], ["O", 0.009, 0.9545, 0.6532], ["O", 0.4646, 0.542, 0.7959], ["O", 0.0313, 0.1987, 0.9516], ["Ti", 0.7513, 0.3195, 0.5566], ["O", 0.8787, 0.6607, 0.8625], ["O", 0.9944, 0.4567, 0.8068], ["O", 0.7963, 0.2863, 0.5012], ["O", 0.2871, 0.7367, 0.512], ["O", 0.5397, 0.7137, 0.9593], ["O", 0.4435, 0.4936, 0.508], ["O", 0.0967, 0.7516, 0.801], ["Ti", 0.4228, 0.5921, 0.6567], ["O", 0.3906, 0.6251, 0.5909], ["O", 0.8109, 0.7463, 0.5029], ["Ti", 0.85, 0.6034, 0.6228], ["O", 0.0021, 0.452, 0.5099], ["O", 0.6867, 0.1928, 0.5855], ["Ti", 0.8673, 0.5602, 0.8166], ["O", 0.422, 0.1533, 0.8685], ["Ti", 0.5645, 0.1822, 0.8236], ["O", 0.759, 0.2627, 0.6704], ["O", 0.6594, 0.6554, 0.7415], ["Ti", 0.9989, 0.0875, 0.7669], ["O", 0.6111, 0.6366, 0.4746], ["Ti", 0.0255, 0.4501, 0.5687], ["Ti", 0.9433, 0.7908, 0.5311], ["O", 0.7138, 0.8681, 0.7878], ["Ti", 0.6021, 0.902, 0.8295], ["O", 0.8706, 0.3704, 0.9788], ["Ti", 0.3247, 0.0542, 0.829], ["O", 0.1863, 0.8113, 0.7211], ["O", 0.9714, 0.9231, 0.4999], ["O", 0.0892, 0.5813, 0.7249], ["O", 0.9757, 0.2305, 0.7924], ["O", 0.7241, 0.7011, 0.6212], ["Ti", 0.7904, 0.0415, 0.8954], ["O", 0.2739, 0.5348, 0.6648], ["O", 0.2809, 0.2257, 0.9338], ["O", 0.5459, 0.5064, 0.6279], ["O", 0.1912, 0.0134, 0.96], ["O", 0.2467, 0.2122, 0.634], ["O", 0.7055, 0.5025, 0.9388], ["Ti", 0.1956, 0.4159, 0.8513], ["Ti", 0.5905, 0.5178, 0.7584], ["Ti", 0.2672, 0.7306, 0.5702], ["O", 0.2506, 0.1558, 0.7923], ["O", 0.6171, 0.1357, 0.4774], ["O", 0.7448, 0.0399, 0.9535], ["Ti", 0.6165, 0.4043, 0.67], ["O", 0.4199, 0.7457, 0.6764], ["O", 0.7758, 0.0183, 0.6419], ["O", 0.7704, 0.4774, 0.6533], ["O", 0.1343, 0.3348, 0.5726], ["Ti", 0.3156, 0.2759, 0.7611], ["Ti", 0.2893, 0.8424, 0.6777], ["O", 0.3777, 0.401, 0.9864], ["O", 0.974, 0.701, 0.651], ["Ti", 0.7713, 0.7733, 0.7448]]}, "definitions": "The barrier for holes is the channel's valence edge less the insulator's, and that for electrons is the insulator's conduction edge less the channel's. By our own rule, the glass's valence edge passes over one filled level for every 20 anions, which in oxides usually puts it 0.2 to 0.7 eV under the highest, and with nitrogen can put it further. Its conduction edge passes over up to as many empty levels that are spread over fewer than ten atoms.", "run_times": ["r²SCAN and HSE06 on the channel's crystal in our DFT code (8 atoms): 227 s on 16 vCPUs (AMD EPYC).", "melt, quench and vibrations of the glass with PET-MAD, 6 runs (105 atoms): 1,273 to 3,228 s each on 4 vCPUs (AMD EPYC, Intel Xeon).", "r²SCAN relaxation of the glass in our DFT code, 6 runs (105 atoms): 143 to 1,404 s each on 16 vCPUs (AMD EPYC, Intel Xeon).", "levels of the glass in our DFT code, once with HSE06 and twice with dielectric-dependent PBE0, 6 runs (105 atoms): 282 to 732 s each on 16 vCPUs (AMD EPYC).", "melt and quench of the insulator on the channel with PET-MAD, 10 runs (227 atoms): 776 to 1,218 s each on 16 vCPUs (AMD EPYC, Intel Xeon).", "r²SCAN relaxation of the stack in our DFT code, 10 runs (227 atoms): 209 to 519 s each on 16 vCPUs (AMD EPYC, Intel Xeon)."]}